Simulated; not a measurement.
{"formula": "GaN", "crystal": "GaN", "space_group": "P6_3mc", "property": "how much a point defect lowers the lattice thermal conductivity", "of": {"defect": "Pt on Ga's site", "site": "2b (0.3333, 0.6667, 0)", "charge": -1, "unpaired_electrons": 2, "guest's_distance_from_that_site_in_r²SCAN_Å": 0.32, "masses_amu": {"Pt": 195.1, "Ga": 69.7}, "1e20_per_cm3_as_percent_of_the_atoms": 0.11}, "series": ["Defects on Ga's site in GaN, at a charge of −1, as scatterers of heat", "Pt on Ga's site in GaN, at each charge, as a scatterer of heat", "Pt on Ga's site in different crystals, at a charge of −1, as a scatterer of heat"], "method": {"programs": "VASP 6.6.1 for the forces, phono3py 4.13 for three-phonon scattering and the Boltzmann equation, FourPhonon 1.3 for four-phonon scattering, and our own scripts for the sum over the three lowest branches, isotope scattering (by Tamura's formula), relaxations, force constants and T-matrix", "steps": ["The defect's spin and starting structure were taken from a separate search of ours in VASP, among several structures. By that search's energies in r²SCAN, set against HSE06's band edges, this is its stable charge for Fermi levels from 2.46 to 3.1 eV above the valence-band top, in a gap of 3.21 eV.", "It was relaxed in r²SCAN in supercells of 72 and 192 sites, and from r²SCAN's structure in HSE06 and in PBEsol in 72, each at that method's own lattice constants, in a uniform background charge, with its spin held. Since one k-point can distort a defect in the small supercell, r²SCAN relaxed it there with 3 symmetric ones, and the force that one alone then leaves was taken out of the other two methods' relaxations. Its distances and stretching constants are given for the large supercell in r²SCAN, and for the small one in the other two. ", "In each of those, force constants were calculated for the guest and its first neighbours, and for any far-moved or spin-bearing atoms and their neighbours, by moves of ±0.02 Å, with symmetry used for equivalent atoms. In r²SCAN's small supercell that was done for the nearest 18 atoms, out to about the second neighbours, and every method takes the outer ones' part from there. HSE06 and PBEsol take the change from the small supercell to the large one from r²SCAN. Further out, to about 9 Å, the change in the force constants comes from the defect's strain and the pure crystal's third-order constants.", "Each phonon's rate of scattering is the T-matrix's, which holds to all orders for one defect in an endless crystal (after Mingo and others, 2010). It's averaged over the defect's orientations, multiplied by the concentration, and added to the phonon's other rates. A rate that is given for a frequency is a weighted mean over the phonons within about 12% of it, each scaled to it as the fourth power (or within about 20% and as the square, for the pure crystal's). So near a sharp resonance it can be far from the rate at that very frequency. Mass and bonds interfere, so their separate parts don't add up to the whole. A resonance here is a frequency at which one scattering channel's phase shift rises through an odd multiple of π/2, where that channel scatters as strongly as it can. It may be sharp or very broad, and is counted only if the shift goes on by at least 0.1π before it falls back. The shifts are found with the crystal's spectrum smoothed over about 0.2% of its highest frequency, so a resonance that needs a sharper feature of that spectrum, such as a flat band's edge, isn't counted. In 200 tests on coarser grids of frequencies and wavevectors, 96% gave the same result within 3%. In the others the lowest resonance moved by up to 60%, or was found on only one grid.", "The pure crystal was relaxed in each method, at 0 K and with no thermal expansion. HSE06's was relaxed in r²SCAN with the hybrid's change in the forces and stress added, as found in a supercell of 72 atoms.", "Its harmonic force constants come from moving each atom by ±0.02 Å, in r²SCAN in a supercell of 192 atoms. HSE06's and PBEsol's are those, plus the method's own difference from r²SCAN in 72 atoms. Each supercell has one k-point, away from Γ, and a cutoff of 420 eV. The dipoles' long-range part has VASP's Born charges in PBEsol, and the electronic permittivity in r²SCAN from our DFT code. It's multiplied by 1.05 in HSE06 and 0.91 in PBEsol, as fitted to their distant force constants.", "Its third- and fourth-order constants were fitted to the forces in small, randomly shaken supercells, in r²SCAN and in PBEsol. HSE06 has no fit of its own. It takes r²SCAN's, with the third order multiplied by 0.99, the ratio of the two methods' cubic forces in one shaken supercell.", "The conductivity is the lattice's alone, with three-phonon, four-phonon and natural isotope scattering, and is a mean over directions unless one is named. Relaxation times were summed over a mesh of 10,935 wavevectors, except in the three lowest branches, which our own script summed over 6,000 distinct ones that crowd towards Γ. There the three- and four-phonon rates are interpolated, with the three-phonon ones near Γ calculated on meshes two and four times as fine. For longer waves than were calculated, both are taken to fall as the square of the frequency. What the full solution of the Boltzmann equation adds to the relaxation times' result was taken from a mesh of 2,025 wavevectors, and the tunnelling between branches was added."], "known_error": "This method missed our pass mark against measurements at 300 K. For 11 impurities that give few free carriers, r²SCAN's added thermal resistivity is typically off by a factor of 1.6, either way, where the mark was 1.5. The worst three are off by 2.5 to 3, and the conductivity itself typically by 22%. Of 21 pairs of their samples that differ clearly, 15 are in the right order. A twelfth impurity gave no result. It's much worse for dopants that give free carriers. For five in Si, 3C-SiC and GaN, the measured added resistivity is typically four times r²SCAN's, and can be far more, probably because the carriers' own scattering is left out. So these values aren't those of a crystal with that many free carriers. The change in the force constants is cut off beyond the nearest atoms, in every method alike. Against r²SCAN's own forces for a frozen sound wave, on ten dopants, that put the bonds' part of the scattering off by about 10% in the middle of the acoustic band, and by a typical factor of 1.5 (2.7 at worst) at the lowest frequencies tested, either way. Against published calculations of 12 defects, r²SCAN's added resistivity is within 40% for nine. For three shallow dopants it's about two to four times smaller than theirs, which we haven't explained."}, "results": {"r²SCAN": {"mean_conductivity_at_300_K_without_free_carriers_W_per_m_K": {"pure": 236, "1e17 per cm³": 233, "1e18 per cm³": 217, "1e19 per cm³": 159, "1e20 per cm³": 63.7, "1e21 per cm³": 16.7}, "defects_per_cm3_that_lower_it_by": {"a tenth": 1.3e+18, "half": 2.6e+19}, "with_1e20_defects_per_cm3": {"fall_at_300_K_percent": 73, "added_thermal_resistivity_at_300_K_m_K_per_kW": 11, "conductivity_at_300_K_with_part_of_the_scattering_W_per_m_K": {"the change of mass alone": 107, "the change of the bonds alone": 75.7}, "other_conductivities_W_per_m_K": {"across c, at 300 K": {"pure": 234, "with_defects": 62.4}, "along c, at 300 K": {"pure": 241, "with_defects": 66.1}, "at 200 K": {"pure": 388, "with_defects": 76.2}, "at 400 K": {"pure": 169, "with_defects": 55.4}, "at 600 K": {"pure": 106, "with_defects": 44.2}, "with boundaries that limit free paths to 20 nm, at 300 K": {"pure": 21.3, "with_defects": 15.3}, "with boundaries that limit free paths to 100 nm, at 300 K": {"pure": 61.5, "with_defects": 30.3}, "with boundaries that limit free paths to 1000 nm, at 300 K": {"pure": 147, "with_defects": 44.8}}, "below_which_half_of_the_heat_is_carried_by_relaxation_times_at_300_K": {"frequency_THz": {"pure": 3.5}, "free_path_nm": {"pure": 350}}, "mean_scattering_rates_of_phonons_at_300_K_per_ns": {"1 THz": {"by_the_defects": 4.7, "by_their_mass_alone": 0.17, "by_their_bonds_alone": 2.1, "in_the_pure_crystal": 1.3}, "1.5 THz": {"by_the_defects": 550, "by_their_mass_alone": 1.1, "by_their_bonds_alone": 25, "in_the_pure_crystal": 2.2}, "2 THz": {"by_the_defects": 44, "by_their_mass_alone": 5.0, "by_their_bonds_alone": 350}, "3 THz": {"by_the_defects": 69, "by_their_mass_alone": 100, "by_their_bonds_alone": 59}, "4 THz": {"by_the_defects": 84, "by_their_mass_alone": 76, "by_their_bonds_alone": 79, "in_the_pure_crystal": 30}, "6 THz": {"by_the_defects": 72, "by_their_mass_alone": 33, "by_their_bonds_alone": 67, "in_the_pure_crystal": 27}}}, "lowest_resonance": {"frequency_THz": 1.5}, "the_guest's_neighbours": [{"to": "1 N", "distance_Å": 2.07, "stretching_constant_eV_per_Å2": 7.4}, {"to": "3 N", "distance_Å": 2.2, "stretching_constant_eV_per_Å2": 5.2}], "Ga's_neighbours_in_the_pure_crystal": [{"to": "4 N", "distance_Å": 1.95, "stretching_constant_eV_per_Å2": 8.2}], "principal_stiffnesses_against_moving_that_atom_alone_eV_per_Å2": {"Pt": [7.3, 7.3, 13.8], "Ga in the pure crystal": [18.7, 19.2, 19.2]}}, "HSE06": {"mean_conductivity_at_300_K_without_free_carriers_W_per_m_K": {"pure": 234, "1e17 per cm³": 230, "1e18 per cm³": 212, "1e19 per cm³": 154, "1e20 per cm³": 62.1, "1e21 per cm³": 15.9}, "defects_per_cm3_that_lower_it_by": {"a tenth": 1.1e+18, "half": 2.5e+19}, "with_1e20_defects_per_cm3": {"fall_at_300_K_percent": 74, "added_thermal_resistivity_at_300_K_m_K_per_kW": 12, "conductivity_at_300_K_with_part_of_the_scattering_W_per_m_K": {"the change of mass alone": 108, "the change of the bonds alone": 72.0}, "other_conductivities_W_per_m_K": {"across c, at 300 K": {"pure": 235, "with_defects": 61.5}, "along c, at 300 K": {"pure": 234, "with_defects": 63.3}, "at 200 K": {"pure": 390, "with_defects": 73.8}, "at 400 K": {"pure": 167, "with_defects": 54.1}, "at 600 K": {"pure": 104, "with_defects": 43.1}, "with boundaries that limit free paths to 20 nm, at 300 K": {"pure": 21.5, "with_defects": 15.6}, "with boundaries that limit free paths to 100 nm, at 300 K": {"pure": 60.9, "with_defects": 30.7}, "with boundaries that limit free paths to 1000 nm, at 300 K": {"pure": 144, "with_defects": 44.4}}, "below_which_half_of_the_heat_is_carried_by_relaxation_times_at_300_K": {"frequency_THz": {"pure": 3.4}, "free_path_nm": {"pure": 370}}, "mean_scattering_rates_of_phonons_at_300_K_per_ns": {"1 THz": {"by_their_mass_alone": 0.16, "in_the_pure_crystal": 1.2}, "1.5 THz": {"by_their_mass_alone": 1.0, "in_the_pure_crystal": 2.1}, "2 THz": {"by_the_defects": 55, "by_their_mass_alone": 4.7}, "3 THz": {"by_the_defects": 63, "by_their_bonds_alone": 64}, "4 THz": {"by_the_defects": 81, "by_their_mass_alone": 84, "by_their_bonds_alone": 76, "in_the_pure_crystal": 30}, "6 THz": {"by_the_defects": 69, "by_their_mass_alone": 34, "by_their_bonds_alone": 64, "in_the_pure_crystal": 29}}}, "the_guest's_neighbours": [{"to": "1 N", "distance_Å": 2.09, "stretching_constant_eV_per_Å2": 6.2}, {"to": "3 N", "distance_Å": 2.17, "stretching_constant_eV_per_Å2": 6.1}], "Ga's_neighbours_in_the_pure_crystal": [{"to": "3 N", "distance_Å": 1.94, "stretching_constant_eV_per_Å2": 8.1}, {"to": "1 N", "distance_Å": 1.95, "stretching_constant_eV_per_Å2": 7.6}], "principal_stiffnesses_against_moving_that_atom_alone_eV_per_Å2": {"Pt": [8.4, 8.6, 12.2], "Ga in the pure crystal": [18.4, 19.4, 19.4]}}, "PBEsol": {"mean_conductivity_at_300_K_without_free_carriers_W_per_m_K": {"pure": 221, "1e17 per cm³": 218, "1e18 per cm³": 202, "1e19 per cm³": 148, "1e20 per cm³": 59.0, "1e21 per cm³": 15.2}, "defects_per_cm3_that_lower_it_by": {"a tenth": 1.3e+18, "half": 2.6e+19}, "with_1e20_defects_per_cm3": {"fall_at_300_K_percent": 73, "added_thermal_resistivity_at_300_K_m_K_per_kW": 12, "conductivity_at_300_K_with_part_of_the_scattering_W_per_m_K": {"the change of mass alone": 103, "the change of the bonds alone": 69.6}, "other_conductivities_W_per_m_K": {"across c, at 300 K": {"pure": 220, "with_defects": 57.9}, "along c, at 300 K": {"pure": 223, "with_defects": 61.1}, "at 200 K": {"pure": 367, "with_defects": 70.3}, "at 400 K": {"pure": 157, "with_defects": 51.3}, "at 600 K": {"pure": 97.0, "with_defects": 40.8}, "with boundaries that limit free paths to 20 nm, at 300 K": {"pure": 20.6, "with_defects": 14.7}, "with boundaries that limit free paths to 100 nm, at 300 K": {"pure": 58.6, "with_defects": 28.8}, "with boundaries that limit free paths to 1000 nm, at 300 K": {"pure": 138, "with_defects": 42.2}}, "below_which_half_of_the_heat_is_carried_by_relaxation_times_at_300_K": {"frequency_THz": {"pure": 3.4}, "free_path_nm": {"pure": 350}}, "mean_scattering_rates_of_phonons_at_300_K_per_ns": {"1 THz": {"by_their_mass_alone": 0.18, "in_the_pure_crystal": 1.3}, "1.5 THz": {"by_their_mass_alone": 1.2, "in_the_pure_crystal": 2.4}, "2 THz": {"by_the_defects": 34, "by_their_mass_alone": 5.7, "in_the_pure_crystal": 4.1}, "3 THz": {"by_the_defects": 75, "by_their_mass_alone": 120, "by_their_bonds_alone": 45, "in_the_pure_crystal": 13}, "4 THz": {"by_the_defects": 90, "by_their_mass_alone": 60, "by_their_bonds_alone": 84, "in_the_pure_crystal": 33}, "6 THz": {"by_the_defects": 72, "by_their_mass_alone": 32, "by_their_bonds_alone": 67, "in_the_pure_crystal": 29}}}, "lowest_resonance": {"frequency_THz": 1.3}, "the_guest's_neighbours": [{"to": "1 N", "distance_Å": 2.05, "stretching_constant_eV_per_Å2": 8.0}, {"to": "3 N", "distance_Å": 2.18, "stretching_constant_eV_per_Å2": 5.2}], "Ga's_neighbours_in_the_pure_crystal": [{"to": "4 N", "distance_Å": 1.95, "stretching_constant_eV_per_Å2": 7.9}], "principal_stiffnesses_against_moving_that_atom_alone_eV_per_Å2": {"Pt": [6.8, 7.0, 14.5], "Ga in the pure crystal": [17.7, 18.4, 18.4]}}}, "structure": {"host": {"cell_in_Å": {"r²SCAN": {"a": 3.189, "c": 5.193}, "HSE06": {"a": 3.184, "c": 5.18}, "PBEsol": {"a": 3.181, "c": 5.182}}, "sites_in_r²SCAN": [["Ga", "2b", 0.3333, 0.6667, 0.0], ["N", "2b", 0.3333, 0.6667, 0.3768]], "starting_structure": "a calculated one from the Materials Project"}, "the_guest's_place_in_r²SCAN_as_fractions_of_the_cell": [0.335, 0.666, 0.061], "nearby_atoms_in_r²SCAN_in_Å_from_the_guest_with_x_along_a_and_y_in_the_plane_of_a_and_b": [["Pt", 0.0, 0.0, 0.0], ["N", -0.01, 0.0, 2.07], ["N", 1.67, -0.97, -1.05], ["N", -0.01, 1.93, -1.05], ["N", -1.68, -0.96, -1.05], ["Ga", 1.62, -0.94, 2.33], ["Ga", -0.01, 1.89, 2.33], ["Ga", -1.64, -0.94, 2.33], ["Ga", 1.58, -2.74, -0.33], ["Ga", 3.16, 0.0, -0.33], ["Ga", 1.57, 2.75, -0.33], ["Ga", -1.59, -2.74, -0.33], ["Ga", -1.58, 2.75, -0.33], ["Ga", -3.17, 0.0, -0.33], ["Ga", 1.58, -0.92, -2.95], ["Ga", -0.01, 1.84, -2.94], ["Ga", -1.6, -0.92, -2.94]]}, "notes": {"on all the methods": ["These values are for this defect alone, spread at random, with no clusters or precipitates. The higher concentrations may be far more than the crystal can dissolve.", "A charged defect comes with free carriers or with other defects that balance its charge, and their own scattering is left out, as is any heat that carriers conduct. For a shallow dopant, the free carriers can scatter more than the dopant does.", "The charge's pull on the ions is included only within the supercell. In 16 tests in r²SCAN, carrying it on to 11 Å by Coulomb's law typically raised the added resistivity by about 10% (from −4 to +21%), so it's probably a little low here, unless other charges screen that pull. The rates at the lowest frequencies typically rose by half, and at most nearly threefold, while some others fell. In 56 more tests it moved the lowest resonance by over 10% in about a tenth, and at most by a factor of two.", "Scattering by the defect's spin, or by its hopping between equivalent distortions, is left out.", "In r²SCAN the defect has less symmetry in the small supercell than in the large one. So where HSE06 and PBEsol split neighbours or stiffnesses that are alike in r²SCAN, that's probably their small supercell's doing.", "Spin–orbit coupling is left out.", "In r²SCAN, the added resistivity at 1e20 per cm³ changes by 1.6% without the finest mesh of wavevectors, by relaxation times, and by 0.89% if the second neighbours' own force constants come from the strain alone.", "The pure crystal's own force constants and scattering rates were calculated once beforehand, in 599 core-hours, which the runs below leave out.", "VASP prints its BRMIX warning once in a charged cell's first, rough run, since that starts from neutral atoms' density. That one is harmless."], "on HSE06": ["Left free, it lost some of the symmetry of r²SCAN's structure in the small supercell, but gained only 1 meV by that. The single k-point lacks that symmetry too and is the likely cause, so it was relaxed again with the symmetry held, and that is the structure used."], "on PBEsol": ["Left free, it lost some of the symmetry of r²SCAN's structure in the small supercell, but gained under 1 meV by that. The single k-point lacks that symmetry too and is the likely cause, so it was relaxed again with the symmetry held, and that is the structure used."]}, "run_times": ["r²SCAN relaxation in VASP, 3 runs (72 to 192 atoms): 1,584 to 4,201 s each on 32 vCPUs (AMD EPYC).", "r²SCAN relaxation in VASP (72 atoms): 345 s on 16 vCPUs (Intel Xeon).", "r²SCAN force constants in VASP, 9 runs (72 atoms): 802 to 1,635 s each on 16 vCPUs (AMD EPYC, Intel Xeon).", "the change in the force constants, and the supercell's stability, 4 runs: 1 to 4 s each on 4 vCPUs (AMD EPYC).", "r²SCAN force constants in VASP, 4 runs (192 atoms): 4,211 to 11,718 s each on 32 vCPUs (AMD EPYC, Intel Xeon).", "the T-matrix, and the Boltzmann equation in phono3py, 3 runs: 206 to 331 s each on 16 vCPUs (AMD EPYC, Intel Xeon).", "the scattering's phase shifts, for any resonances, 3 runs: 50 to 84 s each on 16 vCPUs (AMD EPYC, Intel Xeon).", "HSE06 relaxation in VASP, 5 runs (72 atoms): 983 to 3,458 s each on 32 vCPUs (AMD EPYC, Intel Xeon).", "HSE06 single point, with the orbitals' phases, in VASP (72 atoms): 780 s on 32 vCPUs (AMD EPYC).", "HSE06 force constants in VASP, 4 runs (72 atoms): 3,176 to 4,875 s each on 32 vCPUs (AMD EPYC, Intel Xeon).", "PBEsol relaxation in VASP, 2 runs (72 atoms): 513 to 843 s each on 16 vCPUs (AMD EPYC, Intel Xeon).", "PBEsol force constants in VASP (72 atoms): 2,412 s on 16 vCPUs (Intel Xeon)."]}